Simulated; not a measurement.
{"formula": "Co5Ni7", "space_group": "Cmmm", "property": "Bader charges", "method": {"name": "r²SCAN, with Bader's analysis of the density", "program": "our DFT code", "known_error": "In our tests on over 100 crystals, our DFT code's and VASP's mean charges of an element differed by 0.01 e in the median, and by about 0.3 e at most, in perchlorates, where our DFT code's match a calculation with all the electrons."}, "notes": ["Sites are numbered by element in the order of the structure's list, and are given only where an element's atoms differ by 0.05 e or more.", "A Bader charge is not an oxidation state: in a salt it's usually smaller, and in an alloy it also counts how the atoms share the space.", "Our own script averages the atoms' charges, and gives any maximum of the density on a bond between two like atoms of a non-metal or metalloid to those atoms.", "Electrons between the atoms, as in an electride, count as an atom's unless the density has a maximum there.", "The remaining notes are on the crystal's structure and ground state.", "r²SCAN puts the magnetic metals Cr, Fe and Co too low in energy beside many of their compounds, so one that has been made can seem unstable, most of all where that element is among its competing phases.", "r²SCAN can give a metal moments that are too large, or that the real one lacks, and can choose the wrong order."], "structure": {"cell": {"a": 4.905, "b": 14.744, "c": 3.514}, "sites": [["Co", "2a", 0, 0, 0], ["Co", "4f", 0.25, 0.25, 0.5], ["Co", "4i", 0, 0.1672, 0], ["Ni", "2b", 0.5, 0, 0], ["Ni", "4i", 0, 0.3329, 0], ["Ni", "8q", 0.2485, 0.0831, 0.5]], "relaxed_in": "r²SCAN", "starting_structure": "a calculated one from the Alexandria database"}, "values": {"mean_charges_e": {"Co": 0.13, "Ni": -0.09}, "charges_of_unlike_sites_e": {"Co1": 0.18, "Co2": 0.1, "Co3": 0.13, "Ni1": -0.03, "Ni2": -0.12, "Ni3": -0.09}, "mean_basin_volumes_Å3": {"Co": 10.4, "Ni": 10.7}}, "ground_state": {"method": "r²SCAN", "program": "our DFT code", "energy_above_hull_meV_per_atom": 19, "magnetic_order": "ferromagnetic"}, "run_times": {"this_property": ["Our DFT code, r²SCAN single point with Bader charges (12 atoms, 672 k-points, spin-polarised): 58 s on 16 vCPUs (AMD EPYC)."]}}